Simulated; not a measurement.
{"formula": "C10H4F2O2S", "space_group": "Pnma", "property": "refractive index and optical absorption", "method": {"name": "r²SCAN+rVV10 by independent particles, moved to HSE06's gap, without excitons, local fields, phonons or spin–orbit coupling", "program": "dft", "known_error": "In our tests on three crystals of molecules or rare-gas atoms the refractive index was 6 to 9% too high, partly because their relaxed cells are denser than the measured ones."}, "notes": ["Local fields, which are strong in a molecule or a molecular ion, would lower the index most along its bonds, and can halve the birefringence, though they hardly changed a carbonate's.", "The onsets rest on HSE06's gap, which is too narrow in such crystals, and leave out excitons, which lower a real edge and so take back much of that error, or reverse it. In our two tests, that gap lay 0.3 and 0.4 eV above the measured edge of absorption.", "Coordinates of k are in the reciprocal axes of the conventional cell.", "The remaining notes are on the crystal's structure and ground state.", "In a crystal of molecules, the gap in r²SCAN+rVV10 was typically 35 to 45% narrower than by G₀W₀ in our tests."], "structure": {"cell": {"a": 19.739, "b": 11.493, "c": 3.65}, "sites": [["C", "8d", 0.0092, 0.1894, 0.1897], ["C", "8d", 0.0652, 0.1314, 0.3216], ["C", "8d", 0.1217, 0.1894, 0.4567], ["C", "8d", 0.2105, 0.6416, 0.3071], ["C", "8d", 0.2297, 0.1885, 0.694], ["H", "8d", 0.0337, 0.6405, 0.9117], ["H", "8d", 0.1968, 0.5512, 0.3343], ["O", "8d", 0.1743, 0.124, 0.5891], ["S", "4c", 0.3456, 0.25, 0.9144], ["F", "8d", 0.067, 0.0141, 0.3256]], "relaxed_in": "r²SCAN+rVV10", "starting_structure": "a measured one from the Crystallography Open Database"}, "values": {"refractive_index_at_long_wavelengths": 1.83, "electronic_permittivity": 3.33, "refractive_index_at_589_nm": 1.88, "refractive_index_at_589_nm_by_polarisation": {"along a": 2.05, "along b": 1.93, "along c": 1.63}, "birefringence_at_long_wavelengths": 0.372, "birefringence_at_589_nm": 0.422, "abbe_number": 20, "onset_of_direct_absorption_at_1_per_μm_eV": 4.6, "onset_above_band_gap_eV": 0.27, "onset_of_direct_absorption_at_10_per_μm_eV": 4.63, "direct_absorption_at_589_nm_per_μm": 0, "efficiency_of_an_ideal_solar_cell_0.5_μm_thick_by_direct_absorption_percent": 0.0}, "ground_state": {"method": "r²SCAN+rVV10", "program": "dft", "energy_above_hull_meV_per_atom": 377, "magnetic_order": "none"}, "notes_on_the_results": {"notes": ["Every transition is moved up by 0.82 eV, which makes the least direct gap 4.60 eV, as in HSE06. The band gap in HSE06 is 4.33 eV, and without phonons nothing is absorbed between the two.", "The transition across r²SCAN+rVV10's least direct gap, at the zone-boundary point k = (0, 0, 0.5), is weak: its Kane energy 2|p|²/m is 0.01 eV, as a mean over polarisations (0.01 along a, 0.00 along b and 0.03 along c). Several states lie at each end, and the Kane energy is summed over those at one end. The first transition at that point whose mean Kane energy is 1 eV or more lies 0.04 eV higher. But absorption is strong just above that gap, so the transition across the least direct gap doesn't describe the edge.", "The polarisations' onsets lie close together: their spread, from where one reaches 1 per μm to where all do, is 0.03 eV.", "Up to 12 eV, the mean ε₂, smoothed by 0.1 eV, has 7 peaks, of which the lowest in energy and the most prominent are 5.6 at 4.9 eV, 6.2 at 5.3 eV, 3.9 at 6.3 eV and 1.8 at 7.3 eV."]}, "run_times": {"this_property": ["HSE06 single point with band energies (76 atoms, 10 k-points, bands at 8 k-points): 74 s on 32 vCPUs (Intel Xeon).", "r²SCAN+rVV10 single point with independent-particle optics (76 atoms, 24 k-points, 345 bands, k·p interpolation between the k-points): 82 s on 16 vCPUs (Intel Xeon).", "r²SCAN+rVV10 single point with independent-particle optics (76 atoms, 24 k-points, 1 k-point for the optics, 118 empty bands): 21 s on 16 vCPUs (AMD EPYC).", "Together these used 67 vCPU-minutes."]}}